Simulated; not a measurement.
{"formula": "Ti3Ga4", "space_group": "I4/mmm", "property": "Bader charges", "method": {"name": "r²SCAN, with Bader's analysis of the density", "program": "our DFT code", "known_error": "In our tests on over 100 crystals, our DFT code's and VASP's mean charges of an element differed by 0.01 e in the median, and by about 0.3 e at most, in perchlorates, where our DFT code's match a calculation with all the electrons."}, "notes": ["Sites are numbered by element in the order of the structure's list, and are given only where an element's atoms differ by 0.05 e or more.", "A Bader charge is not an oxidation state: in a salt it's usually smaller, and in an alloy it also counts how the atoms share the space.", "Our own script averages the atoms' charges, and gives any maximum of the density on a bond between two like atoms of a non-metal or metalloid to those atoms.", "Electrons between the atoms, as in an electride, count as an atom's unless the density has a maximum there."], "values": {"mean_charges_e": {"Ti": 1.13, "Ga": -0.85}, "charges_of_unlike_sites_e": {"Ti1": 1.26, "Ti2": 1.07}, "mean_basin_volumes_Å3": {"Ti": 11.8, "Ga": 19.1}}, "structure": {"cell": {"a": 6.416, "c": 5.433}, "sites": [["Ti", "2a", 0, 0, 0], ["Ti", "4d", 0, 0.5, 0.25], ["Ga", "8h", 0.3005, 0.3005, 0]], "relaxed_in": "r²SCAN", "starting_structure": "a calculated one from the Alexandria database"}, "ground_state": {"method": "r²SCAN", "program": "our DFT code", "energy_above_hull_meV_per_atom": 51, "magnetic_order": "none"}, "run_times": {"this_property": ["Our DFT code, r²SCAN single point with Bader charges (7 atoms, 768 k-points): 20 s on 4 vCPUs (AMD EPYC)."]}}